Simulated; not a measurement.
{"formula": "B4C", "space_group": "R-3m", "property": "the elastic constants, and the bulk, shear and Young's moduli", "method": {"name": "small strains, starting from the crystal as relaxed in PBEsol", "program": "our DFT code", "run_in": "PBEsol", "as_run": ["Our DFT code strained the relaxed crystal, in PBEsol."], "in_general": "The cell is strained slightly along each independent direction, its atoms are relaxed, and the elastic constants are read from the stresses, in the ground state's own method and magnetic order. The moduli are Hill's means for a dense polycrystal at 0 K. They say how a perfect crystal gives at first, and nothing of when it yields or breaks. Our DFT code, VASP or ABINIT gives the forces and stresses, and our own scripts fit the constants to them. Outside our DFT code they also relax the atoms, and they correct VASP's stress for its cutoff.", "caveats": ["This is the ideal B₁₂(CCC) structure that was first published. Real boron carbide has mostly B₁₁C icosahedra and C–B–C chains, and a model of that is calculated apart."]}, "notes": ["Our DFT code strained the relaxed crystal, in PBEsol."], "values": {"bulk_modulus_in_GPa": 233, "shear_modulus_in_GPa": 172, "Young's_modulus_in_GPa": 415}, "structure": {"cell": {"a": 5.617, "c": 12.06}, "sites": [["B", "18h", 0.1079, 0.8921, 0.3862], ["B", "18h", 0.1656, 0.8344, 0.1405], ["C", "3a", 0, 0, 0], ["C", "6c", 0, 0, 0.1104]], "relaxed_in": "PBEsol", "starting_structure": "a calculated one from the Materials Project"}, "notes_on_the_results": {"notes": ["Elastic constants in GPa (atoms relaxed under strains of about 1%, x along a and y in the plane of a and b): C₁₁ = 503, C₁₂ = 126, C₁₃ = 79.2, C₃₃ = 525, C₄₄ = 139, C₁₄ = 20.4.", "A polycrystal, by Hill's mean: bulk modulus 233 GPa, shear modulus 172 GPa, Young's modulus 415 GPa, Poisson's ratio 0.20."]}, "run_times": {"this_calculation": ["Our DFT code, PBEsol relaxation in a fixed cell for the elastic constants, 4 runs (15 atoms, 175 k-points, 5 steps): 5 to 33 s each on 16 vCPUs (Intel Xeon), summing to 81 s.", "Our DFT code, PBEsol relaxation in a fixed cell for the elastic constants (15 atoms, 175 k-points, 1 step): 4 s on 4 vCPUs (Intel Xeon).", "Together these used 22 vCPU-minutes."]}}